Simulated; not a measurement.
{"formula": "C8H24O12Si8", "space_group": "R-3", "property": "Bader charges", "method": {"name": "r²SCAN+rVV10, with Bader's analysis of the density", "program": "our DFT code", "known_error": "In our tests on over 100 crystals, our DFT code's and VASP's mean charges of an element differed by 0.01 e in the median, and by about 0.3 e at most, in perchlorates, where our DFT code's match a calculation with all the electrons."}, "notes": ["A Bader charge is not an oxidation state: in a salt it's usually smaller, and in an alloy it also counts how the atoms share the space.", "Our own script averages the atoms' charges, and gives any maximum of the density on a bond between two like atoms of a non-metal or metalloid to those atoms.", "The remaining notes are on the crystal's structure and ground state.", "In a crystal of molecules, the gap in r²SCAN+rVV10 was typically 35 to 45% narrower than by G₀W₀ in our tests."], "values": {"mean_charges_e": {"H": 0.04, "Si": 3.26, "C": -0.83, "O": -1.7}, "mean_basin_volumes_Å3": {"H": 7.5, "Si": 3.1, "C": 14.7, "O": 18.4}}, "structure": {"cell": {"a": 12.199, "c": 12.738}, "sites": [["H", "18f", 0.0129, 0.2775, 0.1717], ["H", "18f", 0.018, 0.9267, 0.6129], ["H", "18f", 0.0266, 0.249, 0.5007], ["H", "18f", 0.0357, 0.611, 0.0495], ["Si", "6c", 0, 0, 0.2127], ["Si", "18f", 0.0156, 0.7987, 0.0708], ["C", "6c", 0, 0, 0.3567], ["C", "18f", -0.0041, 0.3017, 0.5502], ["O", "18f", 0.0173, 0.884, 0.1696], ["O", "18f", 0.0836, 0.5326, 0.6601]], "relaxed_in": "r²SCAN+rVV10", "starting_structure": "a measured one from the Crystallography Open Database"}, "ground_state": {"method": "r²SCAN+rVV10", "program": "our DFT code", "energy_above_hull_meV_per_atom": 20, "magnetic_order": "none"}, "run_times": {"this_property": ["Our DFT code, r²SCAN+rVV10 single point with Bader charges (52 atoms, 81 k-points): 25 s on 16 vCPUs (AMD EPYC)."]}}